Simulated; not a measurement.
{"formula": "Ba3SiO", "space_group": "Pnma", "property": "spin–orbit splittings at the band edges", "method": {"name": "r²SCAN with spin–orbit coupling", "program": "our DFT code", "known_error": "In our tests on 11 semiconductors with no atom heavier than tellurium, r²SCAN's split-off energies were typically 5% under the measured ones (in Carrier and Wei, arXiv:cond-mat/0403409), while its gaps are usually too narrow, and its spin splittings have had only one test against measurement (Sakano et al., arXiv:1205.3005)."}, "notes": ["The bands, and so the gap, were made self-consistent with spin–orbit coupling, with no atom moved.", "The crystal has an inversion, which with time reversal keeps every level twofold, so no band's spins are split.", "Coordinates of k are in the reciprocal axes of the conventional cell."], "caution": "The crystal's structure or ground state is in some doubt; see the notes after the results.", "values": {"r²SCAN_gap_without_the_coupling_eV": 0.44, "r²SCAN_gap_with_the_coupling_eV": 0.43, "valence_top_at": "near k = (0.04, 0.11, 0)", "conduction_bottom_at": "Γ", "valence_spin_splitting_meV": 0, "valence_spin_splitting_coefficient_α_eV_Å": 0, "conduction_spin_splitting_meV": 0, "conduction_spin_splitting_coefficient_α_eV_Å": 0}, "measured": ["Measured: band gap 0.62 eV (orthorhombic inverse perovskite, ceramic, 300 K, diffuse reflectance)."], "structure": {"cell": {"a": 7.575, "b": 10.687, "c": 7.505}, "sites": [["Ba", "4c", 0.0147, 0.25, 0.0728], ["Ba", "8d", 0.2161, 0.0379, 0.7154], ["Si", "4c", 0.4698, 0.25, 0.9905], ["O", "4a", 0, 0, 0]], "relaxed_in": "r²SCAN+rVV10", "starting_structure": "a calculated one from the Materials Project"}, "ground_state": {"method": "r²SCAN+rVV10", "program": "our DFT code", "energy_above_hull_meV_per_atom": 0, "magnetic_order": "none"}, "notes_on_the_results": {"notes": ["Without the coupling, neither edge is a threefold level that lies clear of the other bands, so no split-off energy is given.", "The remaining notes are on the crystal's structure and ground state.", "Only estimates put some other structures of this formula higher, so one may still be lower. They rest on stored DFT results in our DFT code's r²SCAN and VASP's r²SCAN, shifted by a fit to the scale of our DFT code's r²SCAN+rVV10. Only the shift depends on structures that a learned potential relaxed.", "In r²SCAN+rVV10, a gap as narrow as this crystal's is often half the real one, or less."]}, "run_times": {"this_property": ["Our DFT code, r²SCAN single point, 2 runs (20 atoms): 16 s (72 k-points) and 18 s (3×3×3 k-mesh) on 4 vCPUs (AMD EPYC).", "Our DFT code, r²SCAN single point with band energies (20 atoms, 36 k-points, bands at 72 k-points): 56 s on 16 vCPUs (Intel Xeon).", "Our DFT code, r²SCAN single point with band energies, 2 runs (20 atoms, 36 k-points): 11 s (bands at 4 k-points) and 18 s (bands at 7 k-points) on 4 vCPUs (AMD EPYC).", "Our DFT code, r²SCAN+SOC single point with band energies (20 atoms, 24 k-points, with a search for the band edges): 9.8 min on 16 vCPUs (AMD EPYC).", "Together these used 2.9 vCPU-hours."]}}